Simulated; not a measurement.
{"formula": "VCrPt6", "space_group": "P-6m2", "property": "electric field gradients and quadrupole couplings", "method": {"name": "r²SCAN", "program": "dft", "known_error": "These runs use the DFT code's usual PAW data, as the ground state did."}, "notes": ["The gradients are for atoms at rest. Vzz is the tensor's principal value of largest size. A coupling is the size of eQVzz/h, for the isotope's tabulated quadrupole moment Q (Stone, IAEA, INDC(NDS)-0833, 2021). A site's number counts its element's sites in the structure's order.", "Spin–orbit coupling is left out, which can move the gradients at and beside Pt. In our tests it moved some heavy elements' by next to nothing, and Bi's in Bi₂Se₃ by over half.", "The remaining notes are on the crystal's structure and ground state.", "r²SCAN puts the magnetic metals Cr, Fe and Co too low in energy beside many of their compounds, so one that has been made can seem unstable, most of all where that element is among its competing phases.", "r²SCAN can give a metal moments that are too large, or that the real one lacks, and can choose the wrong order."], "caution": "Some of these results are doubtful; see the notes after them.", "values": {"sites": {"V": {"Vzz_1e21_V_per_m2": -0.74, "asymmetry": 0.0, "isotope": "51V", "quadrupole_coupling_size_MHz": 0.932, "highest_NQR_line_MHz": 0.2}, "Cr": {"Vzz_1e21_V_per_m2": -0.85, "asymmetry": 0.0, "isotope": "53Cr", "quadrupole_coupling_size_MHz": 3.1, "highest_NQR_line_MHz": 1.55}, "Pt1": {"Vzz_1e21_V_per_m2": 7.05, "asymmetry": 0.3, "Vzz_axis": "at right angles to c (towards a neighbouring V)"}, "Pt2": {"Vzz_1e21_V_per_m2": 4.89, "asymmetry": 0.41, "Vzz_axis": "at right angles to c"}}}, "structure": {"cell": {"a": 5.495, "c": 4.538}, "sites": [["V", "1a", 0, 0, 0], ["Cr", "1d", "1/3", "2/3", 0.5], ["Pt", "3j", 0.4989, 0.5011, 0], ["Pt", "3k", 0.8353, 0.1647, 0.5]], "relaxed_in": "r²SCAN", "starting_structure": "a calculated one from the Open Quantum Materials Database"}, "ground_state": {"method": "r²SCAN", "program": "dft", "energy_above_hull_meV_per_atom": 67, "magnetic_order": "ferrimagnetic", "kind_of_order_is_decided_in_this_method": false}, "notes_on_the_results": {"notes": ["At Pt2, a coarser mesh of k-points changes the gradient by 5%.", "By Löwdin's projections in the DFT code, Pt1's d orbitals hold 8.97 electrons, and dxy + dx²−y² − (dxz + dyz)/2 − dz² is +0.03, with z along the axis of Vzz; Pt2's d orbitals hold 8.96 electrons, and dxy + dx²−y² − (dxz + dyz)/2 − dz² is −0.03, with z along the axis of Vzz. These counts move charge from anions to cations, so they compare only between sites with like neighbours, and to about 0.03 electron. A positive imbalance makes Vzz more positive, but uneven p orbitals, which aren't counted, often outweigh it.", "The gradient at Pt1 and Pt2 is what is left of large parts that cancel.", "At V and Cr, a coarser mesh of k-points may change the gradient by up to a quarter, or by 0.04 × 10²¹ V/m² where it is small.", "We haven't compared a gradient at Pt1 and Pt2 with measurement, so the known error doesn't cover it.", "The gradients are those of the magnetic state, whose order, uneven filling of the orbitals or slight distortion can give a site a gradient or an asymmetry that the structure's symmetry forbids. Where it makes a site's atoms differ, the largest is given. Vzz runs from −3.51 to +4.89 at Pt2 and from −0.85 to −0.81 at Cr. An NQR line leaves out the hyperfine field of that order, which would split it.", "The remaining notes are on the crystal's structure and ground state.", "The crystal lies 67 meV per atom above another structure of this formula, one from Alexandria in space group P4/mmm.", "The magnetic order is undecided, since the lowest states are too close to rank with confidence.", "In its magnetic order, a distortion shifts atoms by up to 0.01 Å, which is averaged out in the structure that is given."]}, "run_times": {"this_property": ["r²SCAN single point with electric field gradients (16 atoms, 1,008 k-points, spin-polarised): 3.2 min on 16 vCPUs (Intel Xeon).", "r²SCAN single point with electric field gradients on a coarser k-mesh as a check (16 atoms, 486 k-points, spin-polarised): 6.0 min on 4 vCPUs (Intel Xeon).", "r²SCAN single point (16 atoms, 486 k-points, spin-polarised): 2.3 min on 16 vCPUs (Intel Xeon).", "Together these used 1.9 vCPU-hours."]}}